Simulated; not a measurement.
{"formula": "BaCeZn2Si2", "space_group": "P-3m1", "property": "electric field gradients and quadrupole couplings", "method": {"name": "r²SCAN", "program": "dft", "known_error": "In our tests on 74 crystals, none a known magnet or with a U, 83 quadrupole couplings lay typically 10% from the measured ones, but small ones can be far off, and in four salts with nearly degenerate d orbitals Fe's Mössbauer splittings were mostly 1.6 to 3 times too large."}, "notes": ["The gradients are for atoms at rest. Vzz is the tensor's principal value of largest size. A coupling is the size of eQVzz/h, for the isotope's tabulated quadrupole moment Q (Stone, IAEA, INDC(NDS)-0833, 2021).", "Spin–orbit coupling is left out, which can move the gradients at and beside Ce. In our tests it moved some heavy elements' by next to nothing, and Bi's in Bi₂Se₃ by over half.", "The gradients are those of the magnetic state, whose order, uneven filling of the orbitals or slight distortion can give a site a gradient or an asymmetry that the structure's symmetry forbids. Where it makes a site's atoms differ, the largest is given. An NQR line leaves out the hyperfine field of that order, which would split it.", "The remaining notes are on the crystal's structure and ground state.", "r²SCAN leaves the 4f electron of trivalent Ce at the Fermi level, which can make an insulator a metal. A partly filled 4f shell has several states in r²SCAN, and a calculation can end in one that is up to 0.1 eV per atom above the lowest.", "r²SCAN can give a metal moments that are too large, or that the real one lacks, and can choose the wrong order."], "caution": "Some of these results are doubtful; see the notes after them.", "structure": {"cell": {"a": 4.251, "c": 9.236}, "sites": [["Ba", "1a", 0, 0, 0], ["Ce", "1b", 0, 0, 0.5], ["Zn", "2d", "1/3", "2/3", 0.2786], ["Si", "2d", "1/3", "2/3", 0.7229]], "relaxed_in": "r²SCAN", "starting_structure": "a calculated one from the Open Quantum Materials Database"}, "values": {"sites": {"Ba": {"Vzz_1e21_V_per_m2": -8.41, "asymmetry": 0.02, "isotope": "137Ba", "quadrupole_coupling_size_MHz": 48.0, "highest_NQR_line_MHz": 24.0}, "Ce": {"Vzz_1e21_V_per_m2": null}, "Zn": {"Vzz_1e21_V_per_m2": 6.72, "asymmetry": 0.0, "Vzz_axis": "along c", "isotope": "67Zn", "quadrupole_coupling_size_MHz": 19.8, "highest_NQR_line_MHz": 5.95}, "Si": {"Vzz_1e21_V_per_m2": -0.99, "asymmetry": 0.0}}}, "ground_state": {"method": "r²SCAN", "program": "dft", "energy_above_hull_meV_per_atom": 0, "magnetic_order": "antiferromagnetic", "kind_of_order_is_decided_in_this_method": false}, "notes_on_the_results": {"notes": ["In 10²¹ V/m², Vzz comes out as +4.25 (asymmetry 0.05) at Ce. That isn't given as a value, since the f shell may be partly filled, and this calculation can't be relied on for which of its orbitals are filled.", "At Ba and Si, a coarser mesh of k-points may change the gradient by up to a quarter, or by 0.04 × 10²¹ V/m² where it is small.", "The remaining notes are on the crystal's structure and ground state.", "The magnetic order is undecided, since the lowest states are too close to rank with confidence."]}, "run_times": {"this_property": ["r²SCAN single point with electric field gradients, 2 runs (24 atoms, spin-polarised): 3.0 min (160 k-points) and 4.0 min (336 k-points) on 16 vCPUs (Intel Xeon)."]}}